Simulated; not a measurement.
{"material": "amorphous SiO₂/largely crystalline HfO₂ with an oxide layer of 50% B and 50% Sr", "family": "dipole layers between amorphous silica and largely crystalline hafnia", "design": {"dopant": "B", "codopant": "Sr", "share": 50}, "added_cations_1e14_per_cm2": {"B": 3.63, "Sr": 3.63}, "method": "Learned potentials made this structure. NEP89 quenched the two films, and PET-MAD relaxed them, and then, with every mass set to 25 u, melted the middle of the stack at 5000 K, held it at 3200 K for 4.5 ps, cooled it to 1400 K in 9 ps and then to 100 K, and relaxed it. r²SCAN at 500 eV (PAW, Γ point, dipole correction) then relaxed it for up to 12 steps, towards 0.12 eV/Å. Atoms tagged 0 stayed where the potentials put them, and those tagged 2 moved as one body. The undoped stacks' and crystalline oxides' values were calculated beforehand in the DFT code, with the same PAW files. A threshold shift is the vacuum step of a blank, which is the same stack with a layer of HfO₂, less this stack's.", "check_against_measurements": "This method missed its check: for six elements, differences between mean shifts were 0.32 V off, where 0.25 was allowed and predicting no change gives 0.44. That supports a large change's direction, and not its size. The other quantities are unchecked. No measured shift was compared for B. Measured with Sr alone, in other stacks: the most negative of five caps of unknown dose (Kirsch et al., Applied Physics Letters, 2008), whose shifts were 0.25 to 0.6 V in size (Sivasubramani et al., VLSI Symposium 2007).", "limits": "There is no silicon channel, gate metal or fixed charge, and the layer was put at the interface by hand. The potentials have no explicit long-range electrostatics. PET-MAD's energies favour large dipoles more than r²SCAN's do, so it probably exaggerates differences between layers. The slab's free faces can set its gap. The melt's height is fixed by an assumed volume for each oxide, which the added thickness mostly repeats.", "note": "This is one small glass. Its step scatters from glass to glass by 0.6 to 1.2 V, depending on the layer, so only the mean of many is a prediction. A state's shares are as the DFT code divides it among the atoms, and another division would give other shares.", "zero_of_the_shifts": "The blank only adds HfO₂ to HfO₂, which should shift nothing, yet its vacuum step lies 0.26 ± 0.05 V from that of the stack with no layer, for an unknown cause. So the zero of these shifts is unsure by about that much, and those from the blank were mostly more negative than the measured ones.", "threshold_shift_of_all_cells_V": {"mean": -0.779, "standard_error": 0.09, "cells": 127, "mean_from_the_stack_with_no_layer": -0.516}, "r2SCAN": {"vacuum_step_hafnia_less_silica_eV": -0.758, "slab_gap_eV": 4.211, "highest_filled_state_shares": {"O": 0.94, "Si": 0.0, "Hf": 0.05, "B": 0.0, "Sr": 0.01}, "lowest_empty_state_shares": {"O": 0.44, "Si": 0.01, "Hf": 0.53, "B": 0.01, "Sr": 0.01}, "threshold_shift_V": -1.241, "largest_force_left_eV_per_angstrom": 0.043, "dopants": {"B": {"effective_coordination_number": 2.88, "oxygen_bond_angstrom": 1.372, "share_of_its_oxygens_on_Si": 0.4, "share_of_its_oxygens_on_Hf": 0.3}, "Sr": {"effective_coordination_number": 5.0, "oxygen_bond_angstrom": 2.537, "share_of_its_oxygens_on_Si": 0.22, "share_of_its_oxygens_on_Hf": 0.67}}, "Si_O_Si_bridges": 43, "oxygens_on_one_Si": 10, "O_O_bonds": 0}, "HSE06_on_that_structure": {"vacuum_step_hafnia_less_silica_eV": -0.86, "slab_gap_eV": 5.276}, "structure_from_the_learned_potentials": {"cell_angstrom": [10.5, 10.5, 29.0], "elements": "O O O O Si O O Si O O O Si O O Si O O Si O O O O O O O O O O Si O Si O Si O O Si O Si O O O O Si O Si O O Si O O Si Si Si O O Si O O O O O Si Si O Si Si O Si Si Si O O O O O O O O O O O Hf Hf O Hf Hf O O O O O O O O O O O O O Hf O Hf O Hf O O O Hf O O O O Hf O O O O O Hf O Hf O Hf Hf Hf Hf Hf Hf Hf Hf O O O Hf Hf O O Hf O O O Hf O Hf O B O O Sr O Sr O O O O B O Sr B O B Sr", "tags": "101111010100111100110011010010011000100010010101010101110000000101001001112111112221212111222121222222121211122211112212112111112122122222221112111111111111111111", "positions_angstrom": [[1.292, 1.913, 9.978], [8.316, 8.392, 5.515], [2.254, 0.882, 19.239], [2.203, 0.979, 12.26], [1.518, 2.257, 11.544], [9.591, 5.106, 12.228], [6.318, 6.711, 5.337], [4.783, 3.586, 10.345], [1.421, 1.264, 5.591], [6.519, 0.771, 10.476], [6.534, 1.057, 6.016], [5.37, 5.598, 6.028], [4.44, 9.749, 10.396], [4.318, 4.777, 9.378], [10.279, 9.095, 10.553], [0.128, 2.635, 12.243], [9.181, 1.003, 5.657], [1.27, 0.757, 8.888], [8.172, 7.392, 12.399], [8.233, 2.621, 12.0], [0.269, 9.429, 5.791], [5.67, 9.144, 5.823], [0.02, 7.583, 11.114], [3.494, 7.343, 9.499], [2.613, 5.385, 7.632], [7.922, 7.741, 16.182], [7.86, 4.992, 8.193], [8.038, 2.604, 7.373], [9.267, 8.536, 16.474], [3.978, 0.631, 5.791], [2.709, 4.539, 6.247], [8.828, 6.188, 10.02], [3.716, 8.334, 10.844], [3.137, 3.019, 6.544], [5.168, 0.045, 8.089], [8.206, 8.943, 8.416], [0.921, 9.776, 9.554], [0.126, 0.5, 6.174], [1.202, 4.577, 5.655], [2.591, 0.856, 7.961], [4.53, 4.094, 11.895], [9.595, 8.329, 7.837], [6.825, 8.054, 6.098], [4.627, 7.579, 11.96], [2.78, 1.459, 6.46], [4.315, 2.025, 9.892], [8.992, 4.563, 5.853], [9.227, 6.606, 11.544], [10.44, 6.802, 5.863], [6.376, 3.335, 10.505], [10.389, 5.257, 6.336], [1.537, 9.992, 12.493], [3.793, 6.082, 8.472], [0.004, 10.033, 11.882], [9.558, 3.692, 10.004], [6.821, 2.091, 11.459], [3.939, 5.173, 5.36], [8.042, 10.459, 7.85], [7.034, 8.044, 7.727], [0.086, 0.824, 7.786], [4.993, 6.322, 7.429], [9.786, 8.22, 6.222], [7.77, 4.099, 6.843], [8.694, 9.164, 9.984], [9.235, 4.966, 9.062], [5.076, 0.558, 9.65], [6.305, 4.276, 6.185], [5.329, 0.082, 6.466], [9.483, 3.586, 11.631], [7.97, 1.132, 6.738], [10.423, 5.112, 7.97], [2.411, 8.848, 11.691], [4.481, 3.931, 19.936], [1.632, 3.912, 19.38], [5.721, 7.056, 23.609], [9.785, 7.063, 20.054], [5.461, 5.832, 15.068], [10.364, 1.681, 17.745], [4.506, 6.827, 19.929], [5.168, 8.725, 17.74], [8.483, 1.805, 21.847], [1.763, 8.802, 23.235], [4.35, 0.053, 22.136], [2.322, 3.637, 11.651], [9.597, 3.555, 22.136], [2.008, 9.001, 15.807], [5.762, 5.299, 21.653], [7.184, 7.145, 19.749], [9.52, 8.81, 18.084], [6.09, 5.746, 17.643], [8.163, 7.051, 23.662], [2.911, 0.052, 23.66], [3.234, 5.303, 21.848], [1.922, 9.01, 17.97], [0.47, 7.054, 23.607], [9.723, 3.454, 20.065], [5.721, 3.552, 23.611], [0.513, 8.801, 21.65], [2.911, 3.552, 23.663], [1.763, 5.302, 23.235], [8.162, 0.052, 23.66], [7.015, 8.801, 23.237], [5.403, 8.335, 14.631], [1.763, 1.8, 23.236], [2.871, 7.349, 15.226], [0.511, 5.303, 21.649], [4.673, 10.378, 19.995], [0.603, 8.461, 19.461], [1.58, 6.632, 19.209], [3.234, 1.804, 21.847], [8.485, 8.802, 21.846], [8.483, 5.303, 21.846], [6.005, 8.678, 19.605], [7.645, 0.784, 14.503], [3.052, 5.064, 13.481], [7.226, 10.335, 19.524], [8.162, 3.554, 23.663], [5.761, 1.794, 21.654], [5.978, 7.338, 16.338], [0.511, 1.794, 21.651], [6.215, 5.406, 19.609], [7.519, 1.66, 17.84], [7.014, 1.801, 23.238], [3.596, 10.427, 18.189], [4.265, 6.785, 13.894], [3.153, 5.253, 19.095], [0.798, 2.077, 19.598], [10.446, 5.23, 19.373], [4.348, 3.554, 22.14], [6.118, 1.795, 19.352], [2.911, 7.052, 23.661], [5.762, 8.8, 21.653], [10.073, 0.128, 19.937], [9.6, 0.053, 22.134], [7.014, 5.302, 23.238], [3.234, 8.802, 21.846], [0.471, 3.554, 23.605], [4.349, 7.054, 22.137], [5.721, 0.054, 23.609], [0.47, 0.053, 23.607], [8.98, 10.213, 16.183], [8.816, 0.294, 18.356], [0.138, 8.022, 15.862], [9.6, 7.053, 22.134], [6.142, 1.575, 12.87], [8.67, 0.857, 15.394], [3.147, 0.1, 16.232], [1.134, 2.867, 16.045], [1.196, 5.399, 15.883], [4.729, 1.642, 17.976], [7.658, 3.897, 16.833], [3.17, 4.914, 17.234], [9.86, 5.093, 17.547], [9.428, 1.981, 15.581], [1.484, 9.714, 14.052], [6.631, 1.769, 14.197], [7.011, 3.608, 19.367], [3.777, 2.758, 16.006], [3.274, 4.286, 12.403], [6.168, 2.614, 15.081], [0.076, 2.201, 16.438], [6.712, 9.143, 12.696]]}, "structure_after_r2SCAN": {"cell_angstrom": [10.5, 10.5, 29.0], "elements": "O O O O Si O O Si O O O Si O O Si O O Si O O O O O O O O O O Si O Si O Si O O Si O Si O O O O Si O Si O O Si O O Si Si Si O O Si O O O O O Si Si O Si Si O Si Si Si O O O O O O O O O O O Hf Hf O Hf Hf O O O O O O O O O O O O O Hf O Hf O Hf O O O Hf O O O O Hf O O O O O Hf O Hf O Hf Hf Hf Hf Hf Hf Hf Hf O O O Hf Hf O O Hf O O O Hf O Hf O B O O Sr O Sr O O O O B O Sr B O B Sr", "tags": "101111010100111100110011010010011000100010010101010101110000000101001001112111112221212111222121222222121211122211112212112111112122122222221112111111111111111111", "positions_angstrom": [[1.217, 1.919, 9.95], [8.316, 8.392, 5.515], [2.699, 0.687, 18.762], [2.259, 0.949, 12.15], [1.575, 2.244, 11.486], [9.656, 5.107, 12.21], [6.318, 6.711, 5.337], [4.857, 3.611, 10.324], [1.421, 1.264, 5.591], [6.622, 0.796, 10.301], [6.534, 1.057, 6.016], [5.37, 5.598, 6.028], [4.486, 9.793, 10.377], [4.357, 4.801, 9.375], [10.314, 9.069, 10.508], [0.261, 2.73, 12.259], [9.181, 1.003, 5.657], [1.27, 0.757, 8.888], [8.314, 7.418, 12.407], [8.34, 2.576, 11.922], [0.269, 9.429, 5.791], [5.67, 9.144, 5.823], [0.099, 7.552, 11.028], [3.458, 7.389, 9.406], [2.613, 5.385, 7.632], [8.222, 7.358, 15.786], [7.86, 4.992, 8.193], [8.038, 2.604, 7.373], [9.567, 8.157, 16.044], [3.978, 0.631, 5.791], [2.709, 4.539, 6.247], [8.834, 6.182, 10.025], [3.761, 8.355, 10.743], [3.137, 3.019, 6.544], [5.168, 0.045, 8.089], [8.206, 8.943, 8.416], [0.954, 9.759, 9.516], [0.126, 0.5, 6.174], [1.202, 4.577, 5.655], [2.591, 0.856, 7.961], [4.628, 4.174, 11.87], [9.595, 8.329, 7.837], [6.825, 8.054, 6.098], [4.752, 7.534, 11.711], [2.78, 1.459, 6.46], [4.381, 2.053, 9.876], [8.992, 4.563, 5.853], [9.31, 6.604, 11.525], [10.44, 6.802, 5.863], [6.454, 3.354, 10.468], [10.389, 5.257, 6.336], [1.585, 9.974, 12.422], [3.793, 6.082, 8.472], [0.043, 10.007, 11.829], [9.606, 3.698, 9.986], [6.937, 2.062, 11.336], [3.939, 5.173, 5.36], [8.042, 10.459, 7.85], [7.034, 8.044, 7.727], [0.086, 0.824, 7.786], [4.993, 6.322, 7.429], [9.786, 8.22, 6.222], [7.77, 4.099, 6.843], [8.71, 9.149, 9.981], [9.235, 4.966, 9.062], [5.122, 0.588, 9.62], [6.305, 4.276, 6.185], [5.329, 0.082, 6.466], [9.566, 3.594, 11.609], [7.97, 1.132, 6.738], [10.423, 5.112, 7.97], [2.479, 8.833, 11.635], [4.823, 3.588, 19.493], [1.982, 3.573, 18.927], [6.086, 6.689, 23.175], [10.12, 6.698, 19.626], [5.672, 5.531, 14.65], [10.761, 1.284, 17.29], [4.861, 6.486, 19.513], [5.516, 8.352, 17.342], [8.849, 1.438, 21.412], [2.129, 8.434, 22.801], [4.715, -0.314, 21.702], [2.501, 3.546, 11.429], [9.962, 3.188, 21.702], [2.263, 8.775, 15.526], [6.127, 4.932, 21.219], [7.536, 6.769, 19.293], [9.845, 8.433, 17.647], [6.423, 5.34, 17.205], [8.528, 6.684, 23.227], [3.276, -0.315, 23.226], [3.6, 4.936, 21.413], [2.239, 8.752, 17.616], [0.835, 6.687, 23.173], [10.083, 3.099, 19.621], [6.086, 3.185, 23.176], [0.878, 8.434, 21.216], [3.277, 3.185, 23.229], [2.128, 4.935, 22.801], [8.528, -0.315, 23.225], [7.381, 8.434, 22.802], [5.652, 8.064, 14.338], [2.129, 1.433, 22.801], [3.145, 7.184, 14.894], [0.877, 4.936, 21.215], [5.044, 10.011, 19.58], [0.911, 8.106, 19.058], [1.922, 6.312, 18.77], [3.599, 1.437, 21.412], [8.851, 8.435, 21.412], [8.848, 4.936, 21.411], [6.38, 8.311, 19.188], [7.876, 0.513, 14.18], [2.965, 5.016, 13.313], [7.613, 9.964, 19.097], [8.527, 3.187, 23.229], [6.127, 1.427, 21.219], [6.284, 6.966, 15.961], [0.876, 1.426, 21.217], [6.548, 5.037, 19.173], [7.943, 1.324, 17.444], [7.379, 1.434, 22.803], [3.998, 10.104, 17.788], [4.499, 6.581, 13.569], [3.49, 4.935, 18.685], [1.158, 1.73, 19.156], [10.804, 4.877, 18.947], [4.714, 3.187, 21.705], [6.53, 1.425, 18.945], [3.277, 6.685, 23.226], [6.127, 8.433, 21.219], [10.472, -0.246, 19.489], [9.965, -0.314, 21.7], [7.38, 4.935, 22.803], [3.599, 8.435, 21.412], [0.836, 3.187, 23.171], [4.714, 6.687, 21.702], [6.087, -0.314, 23.175], [0.836, -0.314, 23.173], [9.268, 9.834, 15.741], [9.196, -0.081, 17.923], [0.438, 7.641, 15.446], [9.965, 6.686, 21.7], [6.282, 1.425, 12.702], [8.974, 0.509, 15.004], [3.538, -0.219, 15.844], [1.46, 2.557, 15.604], [1.503, 5.149, 15.46], [5.171, 1.267, 17.561], [8.079, 3.568, 16.482], [3.495, 4.643, 16.82], [10.199, 4.77, 17.132], [9.772, 1.602, 15.156], [1.503, 9.73, 13.973], [6.897, 1.55, 13.989], [7.376, 3.258, 18.968], [4.101, 2.491, 15.741], [3.314, 4.262, 12.275], [6.522, 2.403, 14.894], [0.434, 1.84, 15.994], [6.794, 9.126, 12.517]]}, "run_times": ["melt and quench of 2 cells with the learned potential PET-MAD, 64 runs (162 atoms): 2,868 to 6,389 s each on 4 vCPUs (AMD EPYC).", "r²SCAN relaxation, 128 runs (162 atoms): 114 to 1,656 s each on 16 vCPUs (AMD EPYC, Intel Xeon).", "HSE06 single point, 4 runs (162 atoms): 556 to 766 s each on 16 vCPUs (AMD EPYC, Intel Xeon)."]}